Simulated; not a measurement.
{"formula": "BaMg2As2", "space_group": "Fddd", "property": "electric field gradients and quadrupole couplings", "method": {"name": "r²SCAN+rVV10", "program": "dft", "known_error": "In our tests on 74 crystals, 83 quadrupole couplings of various elements lay typically 10% from the measured ones, and within 25% four times in five, though small ones can be far off."}, "notes": ["The gradients are for atoms at rest. Vzz is the tensor's principal value of largest size. A coupling is the size of eQVzz/h, for the isotope's tabulated quadrupole moment Q (Stone, IAEA, INDC(NDS)-0833, 2021).", "The remaining notes are on the crystal's structure and ground state.", "The gap in r²SCAN+rVV10 is typically 20 to 30% too narrow, by our tests."], "caution": "Some of these results are doubtful; see the notes after them.", "structure": {"origin_choice": 2, "cell": {"a": 8.68, "b": 11.026, "c": 11.346}, "sites": [["Ba", "8a", 0.125, 0.125, 0.125], ["Mg", "16g", 0.125, 0.125, 0.4932], ["As", "16f", 0.125, 0.4224, 0.125]], "relaxed_in": "r²SCAN+rVV10", "starting_structure": "a calculated one from the Alexandria database"}, "values": {"sites": {"Ba": {"Vzz_1e21_V_per_m2": 8.57, "asymmetry": 0.85, "isotope": "137Ba", "quadrupole_coupling_size_MHz": 48.9, "highest_NQR_line_MHz": 27.2}, "Mg": {"Vzz_1e21_V_per_m2": -0.56, "asymmetry": 0.65, "isotope": "25Mg", "quadrupole_coupling_size_MHz": 2.68, "highest_NQR_line_MHz": 0.75}, "As": {"Vzz_1e21_V_per_m2": -2.36, "asymmetry": 0.5, "Vzz_axis": "at 24° to its shortest bond (to Mg)", "isotope": "75As", "quadrupole_coupling_size_MHz": 17.8, "highest_NQR_line_MHz": 9.24}}}, "ground_state": {"method": "r²SCAN+rVV10", "program": "dft", "energy_above_hull_meV_per_atom": 68, "magnetic_order": "none"}, "notes_on_the_results": {"notes": ["By Löwdin's projections, As's p orbital along the axis of Vzz holds 1.61 electrons, and the two across it 1.55 each on average. These counts move charge from anions to cations, so they compare only between sites with like neighbours, and to about 0.03 electron. In our tests an imbalance of under 0.2 electron followed the gradient poorly.", "Where the asymmetry is near 1, Vzz's sign and axis say little.", "The remaining notes are on the crystal's structure and ground state.", "The crystal lies 68 meV per atom above another structure of this formula, one from the Materials Project in space group P-3m1."]}, "run_times": {"this_property": ["r²SCAN+rVV10 single point with electric field gradients (10 atoms, 192 k-points): 13 s on 4 vCPUs (AMD EPYC).", "r²SCAN+rVV10 single point (10 atoms, 192 k-points): 20 s on 4 vCPUs (AMD EPYC).", "Together these used 2.2 vCPU-minutes."]}}